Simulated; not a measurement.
{"formula": "La6As2Te3Se", "space_group": "C2/m", "property": "orbital make-up of the electronic states", "method": {"name": "r²SCAN+rVV10, with Löwdin's projections of the states", "program": "our DFT code", "known_error": "In our tests on 61 crystals, our DFT code and VASP agreed within 0.05 eV on a centre and 1 point on a share nine times in ten, but another choice of orbitals often changes a share by 10 to 60% of itself, and typically moves a centre by 0.1 eV, or by 0.3 for an early metal's d and 0.7 for a metal's p."}, "notes": ["Our DFT code projects the states on free atoms' orbitals, made orthogonal by Löwdin's method, and our own script averages over energy, so counts and shares are approximate.", "A shell's centre is the mean energy of the middle 80% of its filled states, over all its element's atoms, and its marks are the means around their 10% and 90% points. Its count includes its share of the bonds, so a formally empty shell has one too.", "Energies are from the Fermi level, and states are counted down to −12 eV, or −17 for La 5d, As 4s, As 4p, Te 5s, Te 5p and Se 4p. A shell may have gaps between its marks, so its centre is a mean and needn't be a level. Weight in a distant band can pull a mark far out, and the centre too.", "Densities of states are of both spins, and are converged to about 5%, except beside narrow peaks and in dips. Those at the Fermi level are averaged over about 0.1 eV, so beside a steep edge they take in its tail.", "The rest of the states lies in shells that aren't named, such as most elements' outer s, or in no orbital, as between the atoms. Most metals' empty p shells aren't projected on, so their neighbours' counts and shares take in part of that weight.", "The d shell of La is wide enough to take in part of the neighbours' states, so its weight in the filled states and at the Fermi level can be too high.", "The f shell of La is empty in the free atom, so its count is mixed in from other states, and its weight in the filled states and at the Fermi level depends much on the projection.", "These states are calculated without spin–orbit coupling, which would split Se 4p and Te 5p."], "values": {"filled_shells": {"La 5d": {"electrons_per_atom": 2.1, "centre_eV": null, "lower_mark_eV": null, "upper_mark_eV": -0.3}, "La 4f": {"electrons_per_atom": 0.2, "centre_eV": -2.24, "lower_mark_eV": -4.6, "upper_mark_eV": -0.2}, "As 4s": {"electrons_per_atom": 1.5, "centre_eV": -10.65, "lower_mark_eV": -10.7, "upper_mark_eV": -10.6}, "As 4p": {"electrons_per_atom": 3.7, "centre_eV": -2.7, "lower_mark_eV": -3.6, "upper_mark_eV": -2.3}, "Te 5s": {"electrons_per_atom": 1.6, "centre_eV": -12.01, "lower_mark_eV": -12.2, "upper_mark_eV": -11.8}, "Te 5p": {"electrons_per_atom": 4.4, "centre_eV": -3.72, "lower_mark_eV": -4.6, "upper_mark_eV": -2.7}, "Se 4p": {"electrons_per_atom": 4.4, "centre_eV": -4.45, "lower_mark_eV": -5.0, "upper_mark_eV": -3.6}}, "states_at_the_fermi_level_per_eV_per_atom": 0.42, "mean_states_per_eV_per_atom_in_ranges_from_the_fermi_level": {"−1.5 to 0 eV": 0.22, "−0.3 to 0 eV": 0.41, "0 to 0.3 eV": 0.5, "0 to 1.5 eV": 1.23}, "shares_at_the_fermi_level_percent": {"La 5d": 75, "La 4f": 14, "Te 5p": 4, "As 4p": 2, "Se 4p": 1, "the rest": 5}, "states_at_the_fermi_level_per_eV_per_atom_of_its_element": {"La 5d": 0.63, "La 4f": 0.11, "As 4s": 0.002, "As 4p": 0.057, "Te 5s": 0.002, "Te 5p": 0.064, "Se 4p": 0.038}}, "structure": {"cell": {"a": 19.546, "b": 4.417, "c": 8.999, "beta": 104.73}, "sites": [["La", "4i", 0.1625, 0, 0.6008], ["La", "4i", 0.1732, 0, 0.068], ["La", "4i", 0.4929, 0, 0.262], ["As", "4i", 0.3336, 0, 0.1673], ["Te", "2a", 0, 0, 0], ["Te", "4i", 0.3342, 0, 0.6666], ["Se", "2c", 0, 0, 0.5]], "relaxed_in": "r²SCAN+rVV10", "starting_structure": "a calculated one from the Alexandria database"}, "ground_state": {"method": "r²SCAN+rVV10", "program": "our DFT code", "energy_above_hull_meV_per_atom": 2, "magnetic_order": "none"}, "notes_on_the_results": {"notes": ["Part of La 5d lies far down, among the s bands, which pull its lower mark down to −8.4 eV, and can pull its centre too, which comes out at −3.00 eV, so neither is given as a value.", "Within 1.5 eV of the Fermi level the density of states, per eV and atom and averaged over about 0.1 eV, is highest (5.93) at the upper end of that range. Unaveraged, it is under 0.002, as in a gap or a very light band, from about −1.87 to −1.32 eV."]}, "run_times": {"this_property": ["Our DFT code, r²SCAN+rVV10 single point with density of states (12 atoms, 256 k-points, 1,800-point k-mesh for the density of states): 2.1 min on 16 vCPUs (AMD EPYC)."]}}